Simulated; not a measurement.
{"property": "migration barrier of a dopant or an impurity", "host": "ZrSiO4", "host_structure": "zircon-type", "guest": "Mo", "defect": "interstitial Mo", "charge": 2, "unpaired_electrons": 2, "choice_of_charge": "A rough first look in r²SCAN tried the charges +6, +5, +4, +3 and +2. This one was taken as the lowest of those over part of the gap. It needn't be the stable one at a given Fermi level.", "definition": "The highest point of the lowest path that was found on which the guest can travel without end in at least one direction, counted from the defect's lowest form (a form is a relaxed local minimum), at a fixed charge and spin. As for diffusion in equilibrium, the path needn't pass through that form, though a guest that starts there has to get out of it first. The guest may take a host atom's site while that atom stays beside it (within 3.3 Å for the lowest form, unless the path has a lower one, and about 4.7 Å on the way, or 0.3 Å more in the larger cell). It leaves out the energy to form the defect, and any trapping at others.", "method": "Plane-wave PAW DFT in our DFT code, on the host's r²SCAN lattice, with the supercell fixed and all atoms free. Forms were relaxed from many starts and joined by climbing-image elastic bands, in r²SCAN at 420 eV, in 96 sites with one mean-value k-point. The search then went on from its low forms and hops in 324 sites with the Γ point. In all it took 160 relaxations and 92 bands in r²SCAN. r²SCAN's barrier is from single points on the deciding structures, at 520 eV with one mean-value k-point. HSE06's adds to each of those the change from r²SCAN to HSE06 in the 96-site cell, where both relaxed the forms and the bands. HSE06 had no search of its own. The number of unpaired electrons was held, and a path on which it changes could be lower. A charged cell has a uniform background, and no correction, which would nearly cancel in a barrier. There is no zero-point, thermal, spin–orbit or added dispersion term.", "known_errors": "Against measured barriers of interstitials, r²SCAN missed 13 in covalent semiconductors, mostly silicon, by 0.11 eV on average (at worst 0.75 too low); 5 of H, Li and He in TiO₂, SnO₂ and In₂O₃ by 0.42 eV on average (at worst 1.15 too low); and 10 loosely measured ones, most in nitrides, by 0.43 eV on average (at worst 1.15 too low). HSE06 did about as well. None was of a halogen or in HfO₂, ZrO₂ or Al₂O₃, and a measured barrier can include trapping or be along a harder direction. The search can miss a lower form or path. A second one, with other random starts and twice the effort, moved 3 of 97 barriers by over 0.1 eV. VASP, on the same structures, came within 0.02 eV of 18 r²SCAN barriers of closed-shell defects in hosts with a gap, on average, and 0.11 at worst.", "migration_barrier_eV": {"r2SCAN": 1.11, "HSE06": 1.11}, "r2SCAN_barrier_is_for_travel": "along [0 0 1]", "directions": {"about": "These are r²SCAN's as relaxed, and those by extent count from form A. Directions and planes are in the conventional cell, and stand for their equivalents, which together may span more dimensions than one path does. All but the lowest had a lighter search, and so are upper bounds.", "r2SCAN_barriers_by_extent_of_travel_eV": {"along [0 0 1]": 1.11, "in all three dimensions": 3.69}}, "path": {"about": "Structures and energies here are r²SCAN's as relaxed, before the final single points, and energies count from form A. A letter stands for all of a form's copies by symmetry, and a hop may be taken either way. Up to five of the lowest forms are listed, with those on the path. Other atoms than those named may lie well off their sites.", "forms": {"A": {"r2SCAN_energy_eV": 0.0, "is": "Mo between the sites. Nearest to the guest are 6 O at 2.08 to 2.14 Å."}, "B": {"r2SCAN_energy_eV": 1.0, "is": "Mo between the sites. Nearest to the guest are 6 O at 2.04 to 2.27 Å."}, "C": {"r2SCAN_energy_eV": 1.26, "is": "Mo between the sites. Nearest to the guest are 6 O at 2.01 to 2.16 Å."}, "D": {"r2SCAN_energy_eV": 3.17, "is": "Mo between the sites. Nearest to the guest are 6 O at 2.06 to 2.16 Å and 2 Si at 2.28 Å."}, "E": {"r2SCAN_energy_eV": 3.4, "is": "Mo between the sites. Nearest to the guest are 6 O at 1.97 to 2.27 Å and 1 Si at 2.34 Å."}}, "hops": [{"hop": 1, "between": ["A", "B"], "largest_moves": "Mo by 0.8 Å", "r2SCAN_energies_along_it_eV": [0.0, 0.15, 0.69, 1.11, 1.0], "is_the_highest": true, "its_moments_or_occupations_change_on_the_way": true}], "a_sequence_of_hops_that_repeats": [1, 1], "at_the_highest_saddle": "Nearest to the guest are 5 O at 2.03 to 2.23 Å and 1 O at 2.52 Å."}, "other_spins_with_energies_over_this_lowest_form": [{"unpaired_electrons": 0, "is_a_closed_shell": true, "lowest_form_eV": {"r2SCAN": 0.72, "HSE06": 0.69}, "top_of_its_path_eV": {"r2SCAN": 1.11, "HSE06": 1.14}}], "r2SCAN_as_relaxed_by_sites_in_the_supercell_eV": {"96": 1.18, "324": 1.11, "96, for the larger cell's form and saddle": 1.18}, "structures": {"about": "The cells are the host's r²SCAN ones. The atoms are those within 4.5 Å of the guest, in Å from it, as r²SCAN relaxed them. The saddle needn't lie beside the lowest form.", "space_group": "I4_1/amd (141)", "conventional_cell_ang": [[6.624, 0.0, 0.0], [0.0, 6.624, 0.0], [0.0, 0.0, 5.988]], "supercell_ang": [[-9.935, 9.935, 8.982], [9.935, -9.935, 8.982], [9.935, 9.935, -8.982]], "lowest_form": ["Mo 0.00 0.00 0.00", "O 2.03 0.35 -0.27", "O -2.03 0.35 0.27", "O -0.42 1.44 -1.52", "O 0.42 1.44 1.52", "O 0.43 -1.73 1.19", "O -0.43 -1.73 -1.19", "Si -1.87 1.67 -0.74", "Si 1.87 1.67 0.74", "Zr 1.81 -1.88 -0.80", "Zr -1.81 -1.88 0.80", "O -1.67 -0.54 2.64", "O 1.67 -0.54 -2.64", "Zr -1.76 1.60 2.29", "Zr 1.76 1.60 -2.29", "Si -1.69 -1.76 -2.26", "Si 1.69 -1.76 2.26", "O -1.79 2.81 0.37", "O 1.79 2.81 -0.37", "O -2.89 -1.82 -1.17", "O 2.89 -1.82 1.17", "O -1.69 -0.51 -3.29", "O 1.69 -0.51 3.29", "O -2.92 1.67 -1.92", "O 2.92 1.67 1.92", "O 1.65 -3.89 -0.33", "O -1.65 -3.89 0.33", "O 1.70 -2.99 -2.69", "O -1.69 -2.99 2.69", "O -3.83 -1.79 1.18", "O 3.83 -1.79 -1.18", "O -0.43 1.55 4.10", "O 0.43 1.55 -4.10", "Si -1.66 -1.74 3.74", "Si 1.66 -1.74 -3.74", "Zr -1.71 1.55 -3.82", "Zr 1.71 1.55 3.82"], "highest_saddle": ["Mo 0.00 0.00 0.00", "O -0.63 1.91 -0.29", "O 1.83 -0.63 0.64", "O -1.70 -0.51 1.12", "O -0.46 -1.89 -0.79", "O 1.50 0.39 -1.60", "O 0.42 1.50 1.97", "Zr 1.87 1.81 0.21", "Si -1.81 -1.89 0.19", "Si -1.87 1.70 -1.35", "O -1.71 0.37 -2.28", "Zr 1.75 -1.88 -1.35", "Zr -1.80 1.71 1.72", "Si 1.68 -1.87 1.72", "O 0.40 -1.76 2.70", "O -3.01 1.63 -0.22", "O 1.67 -3.04 0.61", "Si 1.58 1.59 -2.77", "O -2.94 -1.82 -0.93", "O 0.41 -1.72 -3.18", "O -1.78 -2.99 1.33", "O 1.69 2.83 -1.73", "Zr -1.73 -1.75 -2.85", "Si 1.60 1.55 3.14", "O 2.88 1.64 2.13", "O -1.68 0.37 3.55", "Zr -1.69 -1.77 3.24", "O 3.83 1.55 -0.23", "O 1.62 3.78 0.62", "O 0.36 1.60 -3.82", "O -1.85 2.85 -2.46", "O 3.76 -1.77 -0.91", "O -1.74 3.73 1.29", "O 2.86 -1.83 2.80"]}, "warnings_in_any_run_including_those_set_aside": {"cutoff_below_recommended": "The cutoff of 420 eV is below the recommended 500 eV.", "changed_orbitals": "An atom's p, d or f electrons moved to other orbitals or atoms between two SCF runs.", "changed_spin": "The magnetic moment of an atom or the cell changed by 0.4 Bohr magnetons between two SCF runs.", "neb_electronic_states": "The barrier may be based on energies from two different electronic states.", "neb_end_point": "The last end point is at least 1.615 eV higher than another geometry on the same side of the energy maximum, so the barrier from this end point is underestimated.", "lost_moment": "An atom or the cell lost its initial magnetic moment."}, "run_times": ["a first look at one charge, with several r²SCAN relaxations side by side, in our DFT code (97 atoms): 446 s on 16 vCPUs (AMD EPYC).", "a stretch of the search, which is many r²SCAN relaxations and elastic bands, in our DFT code, 6 runs (97 to 325 atoms): 532 to 6,413 s each on 16 vCPUs (AMD EPYC, Intel Xeon).", "r²SCAN single point, in our DFT code, 6 runs (97 atoms): 10 to 25 s each on 16 vCPUs (AMD EPYC, Intel Xeon).", "a stretch of the search, which is many r²SCAN relaxations and elastic bands, in our DFT code (325 atoms): 2,059 s on 32 vCPUs (AMD EPYC).", "r²SCAN single point, at the higher cutoff and on the finer mesh, in our DFT code, 4 runs (325 atoms): 140 to 230 s each on 16 vCPUs (AMD EPYC, Intel Xeon).", "relaxations in r²SCAN and then in HSE06, in our DFT code, 2 runs (97 atoms): 105 to 179 s each on 16 vCPUs (AMD EPYC, Intel Xeon).", "elastic bands in r²SCAN and then in HSE06, with their ends' relaxations, in our DFT code, 2 runs (97 atoms): 731 to 1,278 s each on 16 vCPUs (AMD EPYC, Intel Xeon).", "HSE06 single point, in our DFT code, 2 runs (97 atoms): 79 to 147 s each on 16 vCPUs (AMD EPYC, Intel Xeon).", "r²SCAN single points that test a closed shell against spin-polarised states, in our DFT code (325 atoms): 903 s on 16 vCPUs (Intel Xeon).", "r²SCAN and HSE06 single points that test a closed shell against spin-polarised states, in our DFT code, 2 runs (97 atoms): 763 to 1,154 s each on 16 vCPUs (Intel Xeon)."]}